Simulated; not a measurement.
{"formula": "Sr3AsCl3", "space_group": "Pm-3m", "property": "orbital make-up of the electronic states", "method": {"name": "r²SCAN+rVV10, with Löwdin's projections of the states", "program": "our DFT code", "known_error": "In our tests on 61 crystals, our DFT code and VASP agreed within 0.05 eV on a centre and 1 point on a share nine times in ten, but another choice of orbitals often changes a share by 10 to 60% of itself, and typically moves a centre by 0.1 eV, or by 0.3 for an early metal's d and 0.7 for a metal's p."}, "notes": ["Our DFT code projects the states on free atoms' orbitals, made orthogonal by Löwdin's method, and our own script averages over energy, so counts and shares are approximate.", "A shell's centre is the mean energy of the middle 80% of its filled states, over all its element's atoms, and its marks are the means around their 10% and 90% points. Its count includes its share of the bonds, so a formally empty shell has one too.", "Energies are from the valence-band top, and states are counted down to −17 eV. A shell may have gaps between its marks, so its centre is a mean and needn't be a level. Weight in a distant band can pull a mark far out, and the centre too.", "The shares of the highest filled and the lowest empty state are means over any states that are degenerate with them. Those within 0.3 eV can differ, since a flatter band nearby can outweigh that state.", "The rest of the states lies in shells that aren't named, such as most elements' outer s, or in no orbital, as between the atoms. Most metals' empty p shells aren't projected on, so their neighbours' counts and shares take in part of that weight.", "The empty d shell of Sr is projected on for the shares, and not for the counts.", "The d shell of Sr is wide enough to take in part of the neighbours' states, so its weight in the filled states can be too high.", "The remaining notes are on the crystal's structure and ground state.", "The gap in r²SCAN+rVV10 is typically 20 to 30% too narrow, by our tests."], "values": {"filled_shells": {"As 4s": {"electrons_per_atom": 1.7, "centre_eV": -9.02, "lower_mark_eV": -9.2, "upper_mark_eV": -8.8}, "As 4p": {"electrons_per_atom": 5.1, "centre_eV": -0.93, "lower_mark_eV": -1.4, "upper_mark_eV": -0.4}, "Cl 3p": {"electrons_per_atom": 5.8, "centre_eV": -4.39, "lower_mark_eV": -4.9, "upper_mark_eV": -3.7}}, "shares_within_0.3_eV_of_the_valence_band_top_percent": {"As 4p": 84, "Sr 4d": 10, "Cl 3p": 2, "the rest": 5}, "shares_within_0.3_eV_of_the_conduction_band_bottom_percent": {"Sr 4d": 95, "As 4p": 1, "Cl 3p": 1, "the rest": 3}, "shares_of_the_highest_filled_state_percent": {"As 4p": 94, "Cl 3p": 2, "the rest": 4}, "shares_of_the_lowest_empty_state_percent": {"Sr 4d": 98, "the rest": 2}}, "structure": {"cell": {"a": 6.053}, "sites": [["Sr", "3c", 0, 0.5, 0.5], ["As", "1b", 0.5, 0.5, 0.5], ["Cl", "3d", 0.5, 0, 0]], "relaxed_in": "r²SCAN+rVV10", "starting_structure": "a calculated one, made by putting other elements into a structure from the Materials Project or the Crystallography Open Database and relaxing it with the learned potential PET-OMat"}, "ground_state": {"method": "r²SCAN+rVV10", "program": "our DFT code", "energy_above_hull_meV_per_atom": 17, "magnetic_order": "none"}, "run_times": {"this_property": ["Our DFT code, r²SCAN+rVV10 single point with density of states, 2 runs (7 atoms, 4×4×4 k-mesh, 9×9×9 k-mesh for the density of states): 4 s each on 16 vCPUs (Intel Xeon).", "Of these, the runs added for the analysis of the shells (methods run: r²SCAN+rVV10) used 64 vCPU-seconds.", "Of these, the runs added for the analysis of the band edges (methods run: r²SCAN+rVV10) used 64 vCPU-seconds.", "A calculation may also rest on runs that weren't added for it."]}}